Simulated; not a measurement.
{"formula": "Pb5I2F8", "space_group": "R3m", "property": "Pockels effect", "method": {"name": "r²SCAN perturbation theory for χ⁽²⁾, the Raman tensors and the Born charges, and r²SCAN+rVV10 finite displacements for the vibrations at Γ, in a clamped cell at 0 K and at low optical frequency", "program": "The DFT code, with our own scripts for combining those by Veithen, Gonze and Ghosez's formula", "known_error": "In our tests of χ⁽²⁾, from which the electrons' part follows, on 17 crystals with gaps over 1.5 eV in r²SCAN, a main entry was typically 15% from the one measured with infrared light and at worst 3 times it, in NaNO₂, and small entries were far rougher."}, "notes": ["The electrons' response keeps r²SCAN's own gap, which is about 3.2 eV on its k-mesh, though a mesh can miss the band edges. The electrons' part of r doesn't rest on the vibrations, and is given for its own best directions.", "Where a cation has a lone pair, as Pb, Bi and Sn can, r²SCAN can greatly overstate the polar distortion, as it did in PbTiO₃ and Sn₂P₂S₆.", "The values leave out spin–orbit coupling.", "The remaining notes are on the crystal's structure and ground state.", "Without spin–orbit coupling, the gap in r²SCAN+rVV10 of a halide of Tl or Pb is typically about 10% too narrow.", "With spin–orbit coupling a gap in r²SCAN+rVV10 is usually too narrow, so it needn't be nearer the real one than the gap without."], "caution": "The crystal's structure or ground state is in some doubt; see the notes after the results.", "structure": {"cell": {"a": 4.266, "c": 56.711}, "sites": [["Pb", "3a", 0, 0, 0], ["Pb", "3a", 0, 0, 0.0868], ["Pb", "3a", 0, 0, 0.2721], ["Pb", "3a", 0, 0, 0.4694], ["Pb", "3a", 0, 0, 0.5562], ["I", "3a", 0, 0, 0.7072], ["I", "3a", 0, 0, 0.8431], ["F", "3a", 0, 0, 0.1287], ["F", "3a", 0, 0, 0.2283], ["F", "3a", 0, 0, 0.3233], ["F", "3a", 0, 0, 0.4242], ["F", "3a", 0, 0, 0.5985], ["F", "3a", 0, 0, 0.7753], ["F", "3a", 0, 0, 0.9096], ["F", "3a", 0, 0, 0.9601]], "relaxed_in": "r²SCAN+rVV10", "starting_structure": "a calculated one from the Materials Project"}, "values": {"largest_r_pm_per_V": null, "largest_n3r_pm_per_V": null, "largest_n3r_over_the_permittivity_along_the_field_pm_per_V": null, "largest_electrons_part_pm_per_V": 0.99, "refractive_indices_for_light_polarised": {"across c": 2.09, "along c": 2.124}}, "ground_state": {"method": "r²SCAN+rVV10", "program": "dft", "energy_above_hull_meV_per_atom": 48, "magnetic_order": "none"}, "notes_on_the_results": {"notes": ["No r is given. A vibration at Γ is imaginary, at 32i cm⁻¹, so in r²SCAN+rVV10 the crystal would distort, unless zero-point motion or heat holds it. The ions' response is given only at a minimum. That vibration's kinetic energy is 57% F and 39% Pb. Moving the atoms along the vibration at 32i cm⁻¹ would lower the space group to Cm, or further, depending on how its components are combined.", "The remaining notes are on the crystal's structure and ground state.", "The crystal's strongest bonds, judged by their lengths, formed layers before its relaxation, and now form a three-dimensional network."]}, "run_times": {"this_property": ["r²SCAN DFPT Raman tensors and χ⁽²⁾ with their ground state (15 atoms, 16 k-points, 128-point k-mesh for the density and further k-points of its own for the field's response): 3.4 min on 16 vCPUs (Intel Xeon).", "r²SCAN+rVV10 finite-difference Γ-point phonons with their ground state (15 atoms, 49 k-points): 86 s on 16 vCPUs (AMD EPYC).", "r²SCAN DFPT permittivity and Born charges with their ground state (15 atoms, 49 k-points, further k-points of its own for the field's response): 31 s on 16 vCPUs (AMD EPYC).", "Together these used 86 vCPU-minutes."]}}